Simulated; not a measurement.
{"property": "the formation energy and dipole of a step, from a vicinal face", "crystal": "TiN, in the rock salt structure", "terrace": "N-ended (111)", "step": "the A step (close-packed, with a square microfacet)", "vicinal_face": "(112)", "PBEsol_sizes_ang": {"terraces' width": 6.88, "step's period": 2.98, "step's height": 2.43}, "series": ["The A step (close-packed, with a square microfacet) on N-ended TiN(111), by the terraces' width", "The A step (close-packed, with a square microfacet) between N-ended (111) terraces, on the (112) faces of rock salt crystals, by the crystal"], "method": "Plane-wave PAW DFT in VASP 6.6.1, in r²SCAN+rVV10, PBEsol, RPBE and LDA, with the datasets N and Ti_pv (made for PBE), a cutoff of 500 eV and 0.3 eV of first-order Methfessel–Paxton smearing, from which the energies are extrapolated to none. In rVV10, b is 11.95. PBEsol relaxed the atoms, keeping their symmetry, until no force passed 0.009 eV/Å, with rough real-space projectors and 36 k-points in the whole zone. Each method's energy is a single point on that structure, stretched to the method's own bulk lattice, on 176 k-points in PBEsol and as dense a mesh in the others. Each slab's energy includes a small correction for the truncation of its Ewald sum. The runs have no spin. There is no spin–orbit, zero-point or thermal term. No reconstruction was tried, though some real faces and edges have one.", "definitions": "A vicinal face is a regular staircase of terraces and steps, each one layer high. The step's energy is the face's energy less that of its terraces, for each period or length of step, so it includes the steps' interaction at this spacing. The terraces' part is read from a straight line through the energies of relaxed flat slabs of 3 to 11 layers, whose single points have 1369 k-points, at as many Ti atoms for the area projected on the terrace. That fit, and the mean that gives the terrace's work function, weight the thicker slabs more. The edge can end at different rows of atoms, and 2 such endings are given, from the lowest in PBEsol up. Each is the one that lacks fewest neighbours for its composition, of those in which each of the layer's planes ends in a whole row. Compositions that are off by 1.5 atoms or more in each period weren't tried, nor edges with a singly bonded atom. No edge with partly filled rows or swapped atoms was tried. An edge with more or less N has an energy that depends on the chemical potentials. It's given midway between the limits that the pure elements set at 0 K (with N as N₂ gas), and at each limit, though other compounds may narrow that range. This terrace's planes have each element in turn, and a layer is one of each. Its surface energy is given at the midway potentials too, where its other ending may be the lower. The dipole is the fall in the work function from the flat terrace's, times the face's area for each period of step and the vacuum's permittivity, and is positive with its positive end outward. Each slab was cut from the bulk crystal with a centre of inversion, so that its two faces are alike, and no atom is held. Lengths are in Å, and atoms are listed from the outermost in. Neighbours are those within 2.53 Å as cut. An atom's move and the mean change in its distances to them are from the slab as cut. Its d centre is the mean energy of its filled d states, relative to the Fermi level.", "known_errors": "This method missed our check against 13 measured step energies, some of which are free energies at high temperature. r²SCAN+rVV10's median error was 17% (PBEsol 11%, LDA 14%, RPBE 41%), within our mark of 20%, but only 61% of clearly different pairs came in the right order, where we asked for 80%. Its eight values on Cu, Ag, Pt and Pb were all within 20%, and two on TiN(100) within 31%. On Nb(110) it was five times the measured value, whose surface probably held oxygen. Its dipoles were 28% under the measured one on Cu(111), and 76% under on Pt(111). In PBEsol tests, steps' energies on Cu(111), Cu(100), Ru(0001), Mo(110) and Ir(111) stayed within ±1.5% in slabs 16 to 24 Å thick. Al's were up to 17% higher at 18 Å than at 24 Å with a denser k-mesh and wider smearing, and their dipoles were up to 3.5 times as large, or of the other sign. From 24 to 36 Å, four of Al's then stayed within ±3%, though their dipoles still moved by 10 to 28%. One on Ir(110) varied by ±9% from 18 to 30 Å, one on Pb(100) by ±10% from 18 to 24 Å, and one on Pb(111) by ±13% from 18 to 36 Å. On wide terraces of Cu and Ag, a k-mesh 1.7 times as dense each way moved them by 1 to 3%. Relaxing in each method moved those on Cu, Ru, Mo and TiN(100) by at most 0.5%. None of 13 steps found a lower structure when shaken in a cell twice as long.", "endings": [{"ending": "the first, in which the atom with fewest neighbours is N, with 3, and each period has 0.33 fewer N atoms than the crystal and its terraces would have", "step_energy_meV_per_period": {"r²SCAN+rVV10": -588, "PBEsol": -825, "RPBE": -734, "LDA": -851}, "step_energy_meV_per_ang": {"r²SCAN+rVV10": -196.3, "PBEsol": -277.0, "RPBE": -242.5, "LDA": -288.0}, "agreement": "The methods agree on its sign, and their range is 35% of their mean.", "step_energy_at_the_Ti-rich_limit_meV_per_period": {"r²SCAN+rVV10": -1270, "PBEsol": -1472, "RPBE": -1245, "LDA": -1577}, "step_energy_at_the_N-rich_limit_meV_per_period": {"r²SCAN+rVV10": 94, "PBEsol": -177, "RPBE": -222, "LDA": -125}, "changes_in_PBEsol's_energy_per_period_in_numerical_checks": {"a slab about 13 Å thick in place of 18": "-5 meV (1%)", "a k-mesh about 1.25 times as coarse each way": "+0 meV (0%)", "the two flat slabs of the nearest thicknesses in place of the line through all": "-3 meV (0%)"}, "trial_with_spin": "In r²SCAN+rVV10, on the relaxation's k-mesh and begun with 1 μB on each transition-metal atom, the thinner slab kept no moment over 0.05 μB.", "vicinal_face's_surface_energy_J_per_m2": {"r²SCAN+rVV10": 2.911, "PBEsol": 3.021, "RPBE": 2.251, "LDA": 3.33}, "vicinal_face's_work_function_eV": {"r²SCAN+rVV10": 5.35, "PBEsol": 5.33, "RPBE": 5.14, "LDA": 5.61}, "step_dipole_debye_per_period": {"r²SCAN+rVV10": 1.071, "PBEsol": 0.981, "RPBE": 1.0, "LDA": 0.965}, "change_in_PBEsol's_dipole_on_the_thinner_slab": "+0.010 debye (1%)", "in_PBEsol": {"missing_neighbours_per_period_beyond_the_terraces'": 0.0, "fall_in_the_step's_energy_by_relaxation_meV_per_period": -1187, "slab": {"face": "(112)", "atoms": {"N": 21, "Ti": 19}, "thickness_in_the_terrace's_layers": 7.1, "cell_ang": [[2.978, 0.0, 0.0], [0.0, 7.293, 0.0], [0.0, 0.0, 29.2]], "upper_face's_atoms_that_lack_neighbours": ["N at 0.00 6.29 22.97; 3 neighbours; moved by +0.00 +0.21 -0.23; bonds -9.0%", "Ti at 1.49 -0.06 22.23; 5 neighbours; moved by +0.00 -0.06 -0.11; bonds -4.2%; d centre -3.64 eV", "N at 1.49 3.72 22.17; 3 neighbours; moved by +0.00 +0.07 -0.16; bonds -9.7%", "N at 0.00 1.24 21.39; 5 neighbours; moved by +0.00 +0.02 -0.09; bonds -0.5%"]}}}, {"ending": "the second, in which the atom with fewest neighbours is Ti, with 3, and each period has 1.3 fewer N atoms than the crystal and its terraces would have", "step_energy_meV_per_period": {"r²SCAN+rVV10": -31, "PBEsol": -617, "RPBE": -473, "LDA": -639}, "step_energy_meV_per_ang": {"r²SCAN+rVV10": -10.5, "PBEsol": -207.2, "RPBE": -156.3, "LDA": -216.2}, "agreement": "The methods agree on its sign, and their range is 138% of their mean.", "step_energy_at_the_Ti-rich_limit_meV_per_period": {"r²SCAN+rVV10": -2759, "PBEsol": -3208, "RPBE": -2519, "LDA": -3543}, "step_energy_at_the_N-rich_limit_meV_per_period": {"r²SCAN+rVV10": 2696, "PBEsol": 1974, "RPBE": 1573, "LDA": 2265}, "changes_in_PBEsol's_energy_per_period_in_numerical_checks": {"a slab about 13 Å thick in place of 18": "-17 meV (3%)", "a k-mesh about 1.25 times as coarse each way": "-1 meV (0%)", "the two flat slabs of the nearest thicknesses in place of the line through all": "+3 meV (0%)"}, "trial_with_spin": "In r²SCAN+rVV10, on the relaxation's k-mesh and begun with 1 μB on each transition-metal atom, the thinner slab kept up to 0.38 μB on an atom, and changed in energy by -24 meV for each period of step, with its terrace and all that lies beneath.", "vicinal_face's_surface_energy_J_per_m2": {"r²SCAN+rVV10": 3.317, "PBEsol": 3.174, "RPBE": 2.437, "LDA": 3.489}, "vicinal_face's_work_function_eV": {"r²SCAN+rVV10": 4.01, "PBEsol": 3.9, "RPBE": 3.78, "LDA": 4.1}, "step_dipole_debye_per_period": {"r²SCAN+rVV10": 1.855, "PBEsol": 1.81, "RPBE": 1.809, "LDA": 1.821}, "change_in_PBEsol's_dipole_on_the_thinner_slab": "-0.011 debye (1%)", "in_PBEsol": {"missing_neighbours_per_period_beyond_the_terraces'": 0.0, "fall_in_the_step's_energy_by_relaxation_meV_per_period": -2076, "slab": {"face": "(112)", "atoms": {"N": 20, "Ti": 20}, "thickness_in_the_terrace's_layers": 7.5, "cell_ang": [[2.978, 0.0, 0.0], [0.0, 7.293, 0.0], [0.0, 0.0, 28.3]], "upper_face's_atoms_that_lack_neighbours": ["N at 0.74 4.93 22.15; 3 neighbours; moved by +0.00 +0.07 -0.17; bonds -9.0%", "Ti at 0.74 1.23 22.09; 3 neighbours; moved by +0.00 +0.01 -0.23; bonds -7.1%; d centre -2.96 eV", "Ti at 2.23 5.91 21.51; 5 neighbours; moved by +0.00 -0.17 +0.05; bonds -2.2%; d centre -3.38 eV", "N at 2.23 2.37 21.48; 5 neighbours; moved by +0.00 -0.06 +0.02; bonds -2.1%"]}}}], "terrace's_surface_energy_J_per_m2": {"r²SCAN+rVV10": 3.543, "PBEsol": 3.849, "RPBE": 2.943, "LDA": 4.207}, "terrace's_work_function_eV": {"r²SCAN+rVV10": 7.19, "PBEsol": 7.03, "RPBE": 6.82, "LDA": 7.31}, "crystal's_formation_energy_eV_per_formula_unit": {"r²SCAN+rVV10": -4.09, "PBEsol": -3.89, "RPBE": -3.07, "LDA": -4.36}, "bulk_lattices_ang": {"r²SCAN+rVV10": {"a": 4.235}, "PBEsol": {"a": 4.211}, "RPBE": {"a": 4.28}, "LDA": {"a": 4.181}}, "doubts": ["Some of these results are doubtful; see the notes after them."], "notes_on_the_results": {"doubts": ["Of the second ending: The single points leave forces of up to 0.42 eV/Å in r²SCAN+rVV10 and 0.36 eV/Å in RPBE, so relaxing further in those methods would change the energy more than usual. In r²SCAN+rVV10, spin lowers the thinner slab by 24 meV for each period of step, so that method's values, which are without spin, aren't of its lowest state. The other methods weren't tried with spin.", "The energy is negative in r²SCAN+rVV10, PBEsol, RPBE and LDA, by which the unreconstructed terrace may be unstable against forming steps."]}, "run_times": ["r²SCAN+rVV10 fit of a bulk lattice, in VASP, 2 runs (2 atoms): 189 to 1,588 s each on 16 vCPUs (AMD EPYC).", "PBEsol fit of a bulk lattice, in VASP, 2 runs (2 atoms): 48 to 453 s each on 16 vCPUs (AMD EPYC).", "RPBE fit of a bulk lattice, in VASP, 2 runs (2 atoms): 60 to 341 s each on 16 vCPUs (AMD EPYC).", "LDA fit of a bulk lattice, in VASP, 2 runs (2 atoms): 68 to 409 s each on 16 vCPUs (AMD EPYC).", "PBEsol relaxation of a slab, in VASP, 2 runs (40 atoms): 718 to 948 s each on 32 vCPUs (AMD EPYC).", "r²SCAN+rVV10 single point of a slab, in VASP, 2 runs (40 atoms): 2,057 to 2,238 s each on 32 vCPUs (AMD EPYC).", "PBEsol relaxation of a slab, in VASP, 11 runs (7 to 28 atoms): 176 to 2,213 s each on 16 vCPUs (AMD EPYC, Intel Xeon).", "r²SCAN+rVV10 single point of a slab, in VASP, 13 runs (7 to 28 atoms): 245 to 2,651 s each on 16 vCPUs (AMD EPYC).", "r²SCAN+rVV10 fit of a bond length, in VASP (2 atoms): 509 s on 16 vCPUs (AMD EPYC).", "PBEsol single point of a slab, in VASP, 4 runs (40 atoms): 570 to 1,275 s each on 32 vCPUs (AMD EPYC, Intel Xeon).", "PBEsol single point of a slab, in VASP, 12 runs (7 to 28 atoms): 128 to 1,113 s each on 16 vCPUs (AMD EPYC, Intel Xeon).", "PBEsol fit of a bond length, in VASP (2 atoms): 61 s on 16 vCPUs (AMD EPYC).", "RPBE single point of a slab, in VASP, 2 runs (40 atoms): 1,199 to 1,260 s each on 32 vCPUs (AMD EPYC).", "RPBE single point of a slab, in VASP, 13 runs (7 to 23 atoms): 121 to 1,559 s each on 16 vCPUs (AMD EPYC, Intel Xeon).", "RPBE fit of a bond length, in VASP (2 atoms): 78 s on 16 vCPUs (AMD EPYC).", "LDA single point of a slab, in VASP, 2 runs (40 atoms): 1,009 to 1,480 s each on 32 vCPUs (AMD EPYC).", "LDA single point of a slab, in VASP, 10 runs (7 to 23 atoms): 123 to 1,494 s each on 16 vCPUs (AMD EPYC).", "LDA fit of a bond length, in VASP (2 atoms): 56 s on 16 vCPUs (AMD EPYC)."]}